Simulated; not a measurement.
{"title": "Na dissolved in CoSi₂", "series": ["Guests in CoSi₂, between the sites", "Guests in CoSi₂, on the Co site", "Guests in CoSi₂, on the Si site", "Na in silicides, between the sites", "Na in silicides, on a metal's site", "Na in silicides, on a non-metal's site"], "method": "Plane-wave PAW DFT in our DFT code, in a neutral periodic cell of the ideal crystal, of fixed size, at 0 K, with no zero-point energy or spin–orbit coupling. The learned potential PET-OMat-S 1.0 proposed starting structures, and gives none of the values. r²SCAN relaxed them with quicker settings: a 2×2×2 k-mesh, a smearing of 0.2 eV, coarser grids, larger cores for a host's late metals, and plane waves that fade out around 390 eV. r²SCAN's energies are single points at those structures, on a 5×5×5 mesh (interpolated from a coarser one) with that cutoff at 510 eV and a search for lower electronic and magnetic states, and are extrapolated from a smearing of 0.1 eV to none. PBEsol, RPBE and optB86b-vdW gave single points on the coarse mesh, with spin only where r²SCAN has moments and with those structures stretched to each one's own lattice, and take r²SCAN's correction for the mesh.", "definitions": "A solution energy is that of putting one guest atom in the crystal, and is positive where that costs energy. The guest comes from body-centred cubic Na. A removed host atom goes to a reservoir at either of two limits. Each is where the host meets that pure element (hexagonal close-packed Co; diamond-cubic Si) or, if that comes first, where the other element's vacancies cost nothing. Each method has its own limits, which are named as in r²SCAN. These are outer bounds, which ignore antisites, the host's other compounds and any that the guest would form. A relaxation volume is by how much the defect would swell a free crystal, from the cell's pressure. The strain energy is roughly what that swelling would take off the solution energy, and hasn't been taken off. A route's highest saddle includes the making of any vacancy, and so is its activation energy in equilibrium, along its easiest direction. Routes and sites that aren't listed aren't compared, and may be lower.", "known_errors": "These solution energies haven't been checked against measurements. Interstitials' barriers in compounds haven't been checked against measurements. In compounds, activation energies were on average 51% off the measured ones, and 9 of 10 were too high. That misses our mark for the values. In tests, a final mesh 1.6 times as dense moved 9 solution energies by 0.03 eV on average (0.9% of their size, and 0.06 eV at most). Cells of twice the size moved 15 solution energies by 0.05 eV on average (1.4% of their size, and 0.19 eV at most). VASP in our DFT code's place moved 9 solution energies by 0.01 eV on average (0.3% of their size, and 0.03 eV at most).", "doubts": ["Some of these results are doubtful; see the notes after them."], "host": {"name": "CoSi₂", "structure": "fluorite", "space_group": "Fm-3m (225)", "r²SCAN lattice constants, Å": [5.316, 5.316, 5.316], "r²SCAN bulk modulus, GPa": 197, "supercell": "192 sites, at least 15.04 Å from their images", "formation energy, eV per atom": {"r²SCAN": -0.41, "PBEsol": -0.58, "RPBE": -0.41, "optB86b-vdW": -0.45}, "r²SCAN mean Bader charges, e": {"Co": -1.16, "Si": 0.58}, "r²SCAN chemical potentials, in eV from the pure elements'": {"Co-rich": {"Co": 0.0, "Si": -0.62}, "Si-rich": {"Co": -1.23, "Si": 0.0}}}, "sites": {"on the Co site": {"solution energy, eV": {"against pure Co": {"r²SCAN": 4.74, "PBEsol": 5.17, "RPBE": 4.84, "optB86b-vdW": 4.89}, "Co-rich": {"r²SCAN": 4.74, "PBEsol": 5.17, "RPBE": 4.84, "optB86b-vdW": 4.89}, "Si-rich": {"r²SCAN": 3.51, "PBEsol": 3.44, "RPBE": 3.6, "optB86b-vdW": 3.55}}, "agreement": "r²SCAN, PBEsol, RPBE and optB86b-vdW put its value against pure Co from 4.74 to 5.17 eV, a spread of 9% of r²SCAN's value.", "in r²SCAN": {"guest's nearest atoms' distances, Å": {"Si": [2.56, 2.59, 2.6, 2.63, 2.66, 2.69, 2.69, 2.71]}, "guest's Bader charge, e": 0.72, "guest's Bader volume, Å³": 7.0, "guest's moment, μB": 0.0, "relaxation volume, Å³": 18.1, "those distances in the perfect crystal, Å": {"Si": [2.3, 2.3, 2.3, 2.3, 2.3, 2.3, 2.3, 2.3]}, "guest's distance from the site, Å": 0.26, "largest move of a host atom, Å": 0.48, "strain energy of the fixed cell, eV": 0.08, "atoms around the guest (x y z from it, Å)": "Si 1.54 -1.37 1.52; Si -1.65 -1.34 1.49; Si 1.50 -1.33 -1.66; Si -1.61 -1.29 -1.63; Si 1.43 1.75 1.41; Si -1.54 1.72 1.37; Si 1.38 1.72 -1.55; Si -1.50 1.68 -1.52"}}, "on the Si site": {"solution energy, eV": {"against pure Si": {"r²SCAN": 3.51, "PBEsol": 3.68, "RPBE": 3.3, "optB86b-vdW": 3.19}, "Co-rich": {"r²SCAN": 2.89, "PBEsol": 2.81, "RPBE": 2.68, "optB86b-vdW": 2.52}, "Si-rich": {"r²SCAN": 3.51, "PBEsol": 3.68, "RPBE": 3.3, "optB86b-vdW": 3.19}}, "agreement": "r²SCAN, PBEsol, RPBE and optB86b-vdW put its value against pure Si from 3.19 to 3.68 eV, a spread of 14% of r²SCAN's value.", "in r²SCAN": {"guest's nearest atoms' distances, Å": {"Co": [2.41, 2.41, 2.41, 2.41], "Si": [2.74, 2.74, 2.74, 2.74, 2.74, 2.74]}, "guest's Bader charge, e": 0.73, "guest's Bader volume, Å³": 6.5, "guest's moment, μB": 0.0, "relaxation volume, Å³": 8.3, "those distances in the perfect crystal, Å": {"Co": [2.3, 2.3, 2.3, 2.3], "Si": [2.66, 2.66, 2.66, 2.66, 2.66, 2.66]}, "guest's distance from the site, Å": 0.0, "largest move of a host atom, Å": 0.11, "strain energy of the fixed cell, eV": 0.02, "atoms around the guest (x y z from it, Å)": "Co 1.39 1.39 -1.39; Co -1.39 1.39 1.39; Co -1.39 -1.39 -1.39; Co 1.39 -1.39 1.39; Si 2.74 0.00 0.00; Si 0.00 2.74 0.00; Si 0.00 0.00 -2.74; Si 0.00 0.00 2.74; Si 0.00 -2.74 0.00; Si -2.74 0.00 0.00"}}, "added, as an interstitial": {"solution energy, eV": {"r²SCAN": 3.03, "PBEsol": 2.99, "RPBE": 3.08, "optB86b-vdW": 2.85}, "agreement": "r²SCAN, PBEsol, RPBE and optB86b-vdW put it from 2.85 to 3.08 eV, a spread of 8% of r²SCAN's value.", "in r²SCAN": {"form": "The guest lies off the sites, 2.3 Å from the nearest.", "guest's nearest atoms' distances, Å": {"Si": [2.47, 2.47, 2.47, 2.47, 2.47, 2.47, 2.47, 2.47], "Co": [2.65, 2.65, 2.65, 2.65, 2.65, 2.65]}, "guest's Bader charge, e": 0.73, "guest's Bader volume, Å³": 5.3, "guest's moment, μB": 0.0, "relaxation volume, Å³": 12.8, "atoms around the guest (x y z from it, Å)": "Si -1.42 -1.42 -1.42; Si 1.42 1.42 1.42; Si 1.42 -1.43 -1.43; Si 1.43 1.43 -1.42; Si -1.43 -1.43 1.42; Si -1.43 1.42 -1.43; Si -1.42 1.43 1.43; Si 1.43 -1.42 1.43; Co 2.65 0.00 0.00; Co -2.65 0.00 0.00; Co 0.00 2.65 0.00; Co 0.00 0.00 -2.65; Co 0.00 -2.65 0.00; Co 0.00 0.00 2.65", "strain energy of the fixed cell, eV": 0.04}}}, "compared": {"Co-rich": {"lowest of these sites": {"r²SCAN": "Si site", "PBEsol": "Si site", "RPBE": "Si site", "optB86b-vdW": "Si site"}, "each route's highest saddle over the guest on its lowest site, or in a pair with a vacancy where that lies lower, eV": {"as an interstitial": {"r²SCAN": 2.95, "PBEsol": 3.1, "RPBE": 3.07, "optB86b-vdW": 2.88}, "by Si vacancies": {"r²SCAN": 2.88, "PBEsol": 2.79, "RPBE": 2.48, "optB86b-vdW": 2.53}}, "such a pair's depth under the lowest site, with its vacancy paid for and with no clusters, eV": {"on Si sites": {"r²SCAN": 0.42, "PBEsol": 0.52, "RPBE": 0.5, "optB86b-vdW": 0.25}}, "lowest of these routes": {"r²SCAN": "by Si vacancies", "PBEsol": "by Si vacancies", "RPBE": "by Si vacancies", "optB86b-vdW": "by Si vacancies"}}, "Si-rich": {"lowest of these sites": {"r²SCAN": "interstitial", "PBEsol": "interstitial", "RPBE": "interstitial", "optB86b-vdW": "interstitial"}, "each route's highest saddle over the guest on its lowest site, eV": {"as an interstitial": {"r²SCAN": 2.39, "PBEsol": 2.4, "RPBE": 2.17, "optB86b-vdW": 2.29}, "by Si vacancies": {"r²SCAN": 3.55, "PBEsol": 3.82, "RPBE": 2.82, "optB86b-vdW": 3.29}}, "lowest of these routes": {"r²SCAN": "as an interstitial", "PBEsol": "as an interstitial", "RPBE": "as an interstitial", "optB86b-vdW": "as an interstitial"}}}, "notes_on_the_results": {"doubts": ["The route by Si vacancies has doubts, which its own record lists."]}, "run_times": ["r²SCAN relaxation of the perfect supercell, in our DFT code (192 atoms): 121 s on 16 vCPUs (AMD EPYC).", "r²SCAN single points at the full cutoff, on the fine mesh with a search for lower electronic states, and on the coarse mesh, in our DFT code, 5 runs (192 to 193 atoms): 898 to 2,819 s each on 32 vCPUs (AMD EPYC, Intel Xeon).", "single points in PBEsol, RPBE, optB86b-vdW, in our DFT code, 4 runs (192 to 193 atoms): 211 to 734 s each on 8 vCPUs (AMD EPYC).", "relaxations of a reference crystal or molecule in each functional, in our DFT code, 8 runs (2 to 8 atoms): 6 to 29 s each on 8 vCPUs (AMD EPYC).", "a search for single sites' forms with the learned potential PET-OMat-S 1.0, which only proposes structures, 2 runs (192 atoms): 71 to 145 s each on 4 vCPUs (AMD EPYC).", "r²SCAN relaxations of one site, in our DFT code, 2 runs (192 atoms): 154 to 353 s each on 8 vCPUs (AMD EPYC, Intel Xeon).", "a search for forms and paths with the learned potential PET-OMat-S 1.0, which only proposes structures, 2 runs (193 atoms): 1,160 to 1,198 s each on 8 vCPUs (Intel Xeon).", "a stretch of the search for the lowest path, which is many r²SCAN relaxations and elastic bands, in our DFT code, 2 runs (193 atoms): 918 to 2,940 s each on 16 vCPUs (Intel Xeon)."]}